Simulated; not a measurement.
{"formula": "Ti4Mn3Co", "space_group": "Pmmm", "property": "relaxed structure and formation energy", "method": {"name": "r²SCAN", "program": "dft", "known_error": "On magnetic metals in our tests, it missed measured formation enthalpies by 0.08 eV per atom and volumes by 2% on average. Its competing phases and elements may have used any of our builds. Put on one zero, their energies agreed within 0.13 meV per atom in nine of ten, but about one magnetic run in fifty ended in another state."}, "notes": ["A learned potential took the relaxation's first steps, and DFT finished it. No distortion of lower symmetry was looked for, except any that an order of spins or orbitals brings, so the crystal may be unstable against one.", "The hull is built from a list of measured and predicted phases of these elements, in the same method. Most of those were relaxed by a learned potential and then loosely by DFT, which in a few left the potential's cell as it was.", "In our tests the cohesive energies of 22 transition metals missed by 0.4 eV per atom on average, and a compound carries its elements' errors in proportion.", "The states at the Fermi level are averaged over about 0.1 eV.", "A label such as Ti1 counts that element's sites, in the structure's order.", "The formation energy is relative to ω-Ti (lower in r²SCAN than its usual form), antiferromagnetic δ-Mn (lower in r²SCAN than its usual form) and ferromagnetic fcc Co (lower in r²SCAN than its usual form).", "Our list of phases has no other structure of this formula, so none was compared.", "r²SCAN puts the magnetic metals Cr, Fe and Co too low in energy beside many of their compounds, so one that has been made can seem unstable, most of all where that element is among its competing phases. In our tests, the formation energies of CoSb, Co₂P, Zr₂Co, HfCo₂, FeGe, FeSi and Cr₃Si lay about 0.1 to 0.2 eV per atom above measured ones, but those of Pt's alloys with Cr or Fe (CrPt₃, FePt, FePt₃ and Fe₃Pt) lay about as far below.", "r²SCAN can give a metal moments that are too large, or that the real one lacks, and can choose the wrong order."], "values": {"formation_energy_eV_per_atom": -0.191, "energy_above_hull_meV_per_atom": 16, "cohesive_energy_eV_per_atom": 4.33, "band_gap_eV": 0.0, "states_at_fermi_level_per_eV_per_atom": 0.79, "unenhanced_sommerfeld_coefficient_mJ_per_K2_per_mol_of_atoms": 1.86, "density_g_per_cm3": 6.28, "volume_Å3_per_atom": 13.72, "magnetic_order": "ferrimagnetic", "kind_of_order_is_decided_in_this_method": true, "net_moment_μB_per_formula_unit": 3.1, "dimensions_of_bonding": 3, "is_polar": false, "nearest_neighbours_Å": {"Ti–Co": 2.58, "Ti–Mn": 2.59}, "neighbours": {"Ti1": "8 Mn (4 at 2.59 and 4 at 2.61 Å) and 6 Ti (2 at 3.00 and 4 at 3.05 Å)", "Ti2": "4 Co at 2.61 Å, 4 Mn at 2.64 Å and 6 Ti (4 at 2.99 and 2 at 3.00 Å)", "Ti3": "2 Co at 2.58 Å, 6 Mn (4 at 2.61 and 2 at 2.65 Å) and 6 Ti (2 at 2.99, 2 at 3.00 and 2 at 3.05 Å)", "Mn1": "8 Ti (4 at 2.61 and 4 at 2.65 Å) and 6 Mn at 3.00 Å", "Mn2": "8 Ti (2 at 2.59, 4 at 2.61 and 2 at 2.64 Å), 4 Mn at 3.00 Å and 2 Co at 3.04 Å", "Co": "8 Ti (4 at 2.58 and 4 at 2.61 Å), 2 Co at 3.00 Å and 4 Mn at 3.04 Å"}, "lowest_mixture_of_other_formulas": [{"formula": "TiMn", "space_group": "Pm-3m", "share_of_atoms": 0.5, "formation_energy_eV_per_atom": -0.124, "structure_is_by_analogy": true}, {"formula": "Ti2MnCo", "space_group": "P4/mmm", "share_of_atoms": 0.5, "formation_energy_eV_per_atom": -0.291, "structure_is_from": "OQMD"}], "energy_above_that_mixture_meV_per_atom": 16}, "structure": {"cell": {"a": 3.005, "b": 4.265, "c": 8.561}, "sites": [["Ti", "1a", 0, 0, 0], ["Ti", "1c", 0, 0, 0.5], ["Ti", "2r", 0, 0.5, 0.255], ["Mn", "1f", 0.5, 0.5, 0], ["Mn", "2s", 0.5, 0, 0.247], ["Co", "1h", 0.5, 0.5, 0.5]], "relaxed_in": "r²SCAN", "before_relaxation": {"source": "a calculated one from the Alexandria database", "space_group": "Pmmm", "cell": {"a": 2.986, "b": 4.216, "c": 8.362}, "sites": [["Ti", "1a", 0, 0, 0], ["Ti", "1c", 0, 0, 0.5], ["Ti", "2r", 0, 0.5, 0.2479], ["Mn", "1f", 0.5, 0.5, 0], ["Mn", "2s", 0.5, 0, 0.2528], ["Co", "1h", 0.5, 0.5, 0.5]]}}, "notes_on_the_results": {"notes": ["The relaxed crystal is itself among the listed phases, one from Alexandria."]}, "run_times": {"relaxation_and_ground_state": ["The learned potential PET-OMat, first guess at the structure, which DFT may not use (8 atoms): 11 s on 4 vCPUs (AMD EPYC).", "r²SCAN single point, 3 runs (8 atoms, spin-polarised): from 27 s (80 k-points) to 59 s (400 k-points, light settings) on 4 vCPUs (AMD EPYC), summing to 2.3 min.", "r²SCAN single point, 12 runs (spin-polarised, light settings): from 57 s (16 atoms, 240 k-points) to 5.2 min (16 atoms, 210 k-points) on 16 vCPUs (AMD EPYC), summing to 21 min.", "r²SCAN relaxation, 7 runs: from 14 s (8 atoms, 324 k-points, 7 steps) to 93 s (16 atoms, 162 k-points, spin-polarised, 14 steps) on 16 vCPUs (AMD EPYC), summing to 3.9 min.", "r²SCAN single point, 20 runs (8 atoms, light settings): from 13 s (420 k-points) to 42 s (420 k-points, spin-polarised) on 4 vCPUs (AMD EPYC), summing to 8.5 min.", "r²SCAN single point, 9 runs (spin-polarised): from 12 s (8 atoms, 800 k-points) to 48 s (16 atoms, 200 k-points, light settings) on 16 vCPUs (AMD EPYC), summing to 3.6 min.", "r²SCAN single point with band energies (8 atoms, 800 k-points, bands at 342 k-points, spin-polarised): 26 s on 16 vCPUs (AMD EPYC).", "Together these used 8.3 vCPU-hours."]}}